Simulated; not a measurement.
{"formula": "Zr6P2S", "space_group": "C2/m", "property": "Bader charges", "method": {"name": "r²SCAN, with Bader's analysis of the density", "program": "our DFT code", "known_error": "In our tests on over 100 crystals, our DFT code's and VASP's mean charges of an element differed by 0.01 e in the median, and by about 0.3 e at most, in perchlorates, where our DFT code's match a calculation with all the electrons."}, "notes": ["Sites are numbered by element in the order of the structure's list, and are given only where an element's atoms differ by 0.05 e or more.", "A Bader charge is not an oxidation state: in a salt it's usually smaller, and in an alloy it also counts how the atoms share the space.", "Our own script averages the atoms' charges, and gives any maximum of the density on a bond between two like atoms of a non-metal or metalloid to those atoms.", "Electrons between the atoms, as in an electride, count as an atom's unless the density has a maximum there."], "values": {"mean_charges_e": {"Zr": 0.94, "P": -1.98, "S": -1.69}, "charges_of_unlike_sites_e": {"Zr1": 0.95, "Zr2": 1.21, "Zr3": 0.66}, "mean_basin_volumes_Å3": {"Zr": 18.2, "P": 22.9, "S": 20.1}}, "structure": {"cell": {"a": 11.503, "b": 3.587, "c": 8.482, "beta": 91.32}, "sites": [["Zr", "4i", 0.0669, 0, 0.7226], ["Zr", "4i", 0.3503, 0, 0.94], ["Zr", "4i", 0.3543, 0, 0.5633], ["P", "4i", 0.26, 0, 0.2559], ["S", "2a", 0, 0, 0]], "relaxed_in": "r²SCAN", "starting_structure": "a calculated one from the Alexandria database"}, "ground_state": {"method": "r²SCAN", "program": "our DFT code", "energy_above_hull_meV_per_atom": 51, "magnetic_order": "none"}, "run_times": {"this_property": ["Our DFT code, r²SCAN single point with Bader charges (9 atoms, 576 k-points): 15 s on 16 vCPUs (AMD EPYC)."]}}